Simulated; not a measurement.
{"formula": "CsAuI2Br", "space_group": "I4/mmm", "property": "Mössbauer parameters", "of": {"nucleus": "197Au"}, "method": {"name": "r²SCAN+rVV10", "program": "dft", "known_error": "Those of linear gold(I) were 11 to 38% too small, and those of square-planar gold(III) up to 1.9 mm/s off, most of all where the measured one is near zero."}, "notes": ["Spin–orbit coupling is left out, which can move the gradients at and beside Au and I. In our tests it moved some heavy elements' by next to nothing, and Bi's in Bi₂Se₃ by over half."], "caution": "The crystal's structure or ground state is in some doubt; see the notes after the results.", "structure": {"cell": {"a": 8.154, "c": 11.45}, "sites": [["Cs", "4d", 0, 0.5, 0.25], ["Au", "2a", 0, 0, 0], ["Au", "2b", 0, 0, 0.5], ["I", "8h", 0.2324, 0.2324, 0], ["Br", "4e", 0, 0, 0.2854]], "relaxed_in": "r²SCAN+rVV10", "starting_structure": "a calculated one, made by putting other elements into a structure from the Materials Project or the Crystallography Open Database and relaxing it with the learned potential PET-OMat"}, "values": {"sites": {"Au1": {"isomer_shift_mm_per_s": null, "quadrupole_splitting_mm_per_s": 1.08, "Vzz_1e21_V_per_m2": 10.2, "asymmetry": 0, "Vzz_axis": "along c"}, "Au2": {"isomer_shift_mm_per_s": null, "quadrupole_splitting_mm_per_s": -3.18, "Vzz_1e21_V_per_m2": -30.0, "asymmetry": 0, "Vzz_axis": "along c (towards a neighbouring Br)"}}}, "ground_state": {"method": "r²SCAN+rVV10", "program": "dft", "energy_above_hull_meV_per_atom": 0, "magnetic_order": "none"}, "notes_on_the_results": {"notes": ["The parameters are for atoms at rest. Velocities are for the γ ray of 77.3 keV. The splitting has the sign of eQVzz, for the ground level's tabulated quadrupole moment Q of +547 mb (Stone, IAEA, INDC(NDS)-0833, 2021). A site's number counts its element's sites in the structure's order.", "At Au1 the isomer shift comes out as +0.60 mm/s.", "At Au2 the isomer shift comes out as +0.11 mm/s.", "By Löwdin's projections in the DFT code, Au1's d orbitals hold 9.57 electrons, and dxy + dx²−y² − (dxz + dyz)/2 − dz² is −0.32, with z along the axis of Vzz; Au2's d orbitals hold 9.63 electrons, and dxy + dx²−y² − (dxz + dyz)/2 − dz² is +0.20, with z along the axis of Vzz. These counts move charge from anions to cations, so they compare only between sites with like neighbours, and to about 0.03 electron. A positive imbalance makes Vzz more positive, but uneven p orbitals, which aren't counted, often outweigh it.", "The isomer shift is against a source in Pt, from the density at the nucleus by a straight line that is fitted to the measured shifts of 12 sites. It misses those by nearly a fifth of their range, so the shift isn't given as a value.", "The remaining notes are on the crystal's structure and ground state.", "In our tests on compounds of Rh, Ir, Pd, Pt or Au with oxygen or a halogen, so narrow a gap in r²SCAN+rVV10 was typically 45 to 65% narrower than HSE06's, which may itself be too wide."]}, "run_times": {"this_property": ["r²SCAN+rVV10 single point with electric field gradients (10 atoms, 5×5×5 k-mesh): 18 s on 4 vCPUs (Intel Xeon).", "r²SCAN+rVV10 single point (10 atoms, 5×5×5 k-mesh): 54 s on 4 vCPUs (Intel Xeon).", "Together these used 4.8 vCPU-minutes."]}}